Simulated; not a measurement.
{"formula": "AcCdIO6", "space_group": "P312", "property": "Bader charges", "method": {"name": "r²SCAN, with Bader's analysis of the density", "program": "our DFT code", "known_error": "In our tests on over 100 crystals, our DFT code's and VASP's mean charges of an element differed by 0.01 e in the median, and by about 0.3 e at most, in perchlorates, where our DFT code's match a calculation with all the electrons."}, "notes": ["A Bader charge is not an oxidation state: in a salt it's usually smaller, and in an alloy it also counts how the atoms share the space.", "Our own script averages the atoms' charges, and gives any maximum of the density on a bond between two like atoms of a non-metal or metalloid to those atoms.", "The values leave out spin–orbit coupling.", "The remaining notes are on the crystal's structure and ground state.", "The gap in r²SCAN is typically 20 to 30% too narrow, by our tests."], "structure": {"cell": {"a": 5.552, "c": 5.174}, "sites": [["Cd", "1a", 0, 0, 0], ["Ac", "1d", "1/3", "2/3", 0.5], ["I", "1e", "2/3", "1/3", 0], ["O", "6l", 0.3864, 0.0579, 0.7901]], "relaxed_in": "r²SCAN", "starting_structure": "a calculated one from the Alexandria database"}, "values": {"mean_charges_e": {"Cd": 1.35, "Ac": 2.43, "I": 3.65, "O": -1.24}, "mean_basin_volumes_Å3": {"Cd": 14.9, "Ac": 23.4, "I": 8.4, "O": 15.2}}, "ground_state": {"method": "r²SCAN", "program": "our DFT code", "energy_above_hull_meV_per_atom": 0, "magnetic_order": "none"}, "run_times": {"this_property": ["Our DFT code, r²SCAN single point with Bader charges (9 atoms, 7×7×7 k-mesh): 36 s on 4 vCPUs (Intel Xeon)."]}}